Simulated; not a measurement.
{"formula": "MnCuAs", "space_group": "P4/nmm", "property": "Raman spectrum", "method": {"name": "harmonic modes at Γ, from force constants by displacements in r²SCAN", "program": "The DFT code, with our own scripts for the modes and their symmetries", "known_error": "In our tests on 8 metals, half of 23 measured Raman lines were met within 2.1%, but three were 13 to 15% off."}, "notes": ["Only a few kinds of bond are examined in naming a mode's motion, so it may also stretch others.", "The lines' areas aren't calculated.", "Scattering by magnons is left out.", "The k-points can move a metal's low modes far: in our tests a denser mesh raised one by half in one metal, and made a large imaginary one real in another.", "The remaining notes are on the crystal's structure and ground state.", "r²SCAN can give a metal moments that are too large, or that the real one lacks, and can choose the wrong order.", "r²SCAN's large moments on Mn made several metals' volumes over 5% too large in our tests."], "caution": "Some of these results are doubtful; see the notes after them.", "values": {"lines_allowed_by_symmetry": 6, "strongest_line_cm-1": null, "strongest_line_percent_of_area": null, "strongest_line_efficiency_1e-9_per_cm_per_sr": null, "total_efficiency_1e-9_per_cm_per_sr": null, "lines": [{"frequency_cm-1": 71, "symmetry": "Eg", "kinetic_energy_and_motion": "As 44%, Mn 44%"}, {"frequency_cm-1": 121, "symmetry": "B1g", "kinetic_energy_and_motion": "Cu 100%; stretches Cu–As"}, {"frequency_cm-1": 128, "symmetry": "Eg", "kinetic_energy_and_motion": "Cu 58%, Mn 38%"}, {"frequency_cm-1": 141, "symmetry": "A1g", "kinetic_energy_and_motion": "Mn 73%, As 27%"}, {"frequency_cm-1": 196, "symmetry": "Eg", "kinetic_energy_and_motion": "As 51%, Cu 31%, Mn 19%; stretches Mn–As and Cu–As"}, {"frequency_cm-1": 231, "symmetry": "A1g", "kinetic_energy_and_motion": "As 73%, Mn 27%; stretches Mn–As and Cu–As"}], "optical_modes_by_where_symmetry_allows_them": {"Raman": "2A1g + B1g + 3Eg", "infrared": "2A2u + 2Eu"}}, "structure": {"origin_choice": 2, "cell": {"a": 3.804, "c": 6.266}, "sites": [["Mn", "2c", 0.25, 0.25, 0.3395], ["Cu", "2a", 0.75, 0.25, 0], ["As", "2c", 0.25, 0.25, 0.7376]], "relaxed_in": "r²SCAN", "starting_structure": "a calculated one from the Materials Project"}, "ground_state": {"method": "r²SCAN", "program": "dft", "energy_above_hull_meV_per_atom": 54, "magnetic_order": "antiferromagnetic"}, "notes_on_the_results": {"notes": ["In r²SCAN the crystal has no gap, so any laser would be in resonance.", "A separate calculation of its harmonic spectrum, by frozen waves, found no imaginary mode at its own wavevectors."]}, "run_times": {"this_property": ["r²SCAN finite-difference Γ-point phonons with their ground state (6 atoms, 968 k-points, spin-polarised): 9.3 min on 16 vCPUs (Intel Xeon)."]}}